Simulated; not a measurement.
{"formula": "SrZrNi10", "space_group": "Pmmm", "property": "Bader charges", "method": {"name": "r²SCAN, with Bader's analysis of the density", "program": "our DFT code", "known_error": "In our tests on over 100 crystals, our DFT code's and VASP's mean charges of an element differed by 0.01 e in the median, and by about 0.3 e at most, in perchlorates, where our DFT code's match a calculation with all the electrons."}, "notes": ["A Bader charge is not an oxidation state: in a salt it's usually smaller, and in an alloy it also counts how the atoms share the space.", "Our own script averages the atoms' charges, and gives any maximum of the density on a bond between two like atoms of a non-metal or metalloid to those atoms.", "Electrons between the atoms, as in an electride, count as an atom's unless the density has a maximum there.", "The remaining notes are on the crystal's structure and ground state.", "r²SCAN can give a metal moments that are too large, or that the real one lacks, and can choose the wrong order."], "structure": {"cell": {"a": 3.911, "b": 4.841, "c": 8.432}, "sites": [["Sr", "1a", 0, 0, 0], ["Zr", "1g", 0, 0.5, 0.5], ["Ni", "1d", 0.5, 0, 0.5], ["Ni", "1f", 0.5, 0.5, 0], ["Ni", "2q", 0, 0, 0.3446], ["Ni", "2r", 0, 0.5, 0.1847], ["Ni", "4v", 0.5, 0.2578, 0.2639]], "relaxed_in": "r²SCAN", "starting_structure": "a calculated one from the Alexandria database"}, "values": {"mean_charges_e": {"Sr": 1.29, "Zr": 1.78, "Ni": -0.31}, "mean_basin_volumes_Å3": {"Sr": 16.0, "Zr": 13.6, "Ni": 13.0}}, "ground_state": {"method": "r²SCAN", "program": "our DFT code", "energy_above_hull_meV_per_atom": 38, "magnetic_order": "ferromagnetic"}, "run_times": {"this_property": ["Our DFT code, r²SCAN single point with Bader charges (12 atoms, 550 k-points, spin-polarised): 58 s on 16 vCPUs (AMD EPYC)."]}}